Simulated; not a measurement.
{"formula": "Ag2HfTeO6", "space_group": "R3", "property": "Seebeck coefficient against doping and temperature", "of": {"carriers": "holes"}, "method": {"name": "Boltzmann equation at a constant relaxation time, on HSE06's bands with spin–orbit coupling, as our own script fitted them to its levels and r²SCAN's", "program": "The DFT code and BoltzTraP2 26.3.1", "known_error": "In our only tests with gaps over 1 eV in r²SCAN, on three oxides and TiCoSb, whose gaps reach 2.2 eV, it fell short of all 14 measured coefficients, typically by a third."}, "notes": ["BoltzTraP2 interpolated the bands from 220 k-points that symmetry leaves distinct, and misses further points near the edges by about 1 meV.", "Each mass is that of one parabolic band with as many holes and the same conductivity or Seebeck coefficient.", "The values without an axis are for grains of all orientations side by side.", "While one sign of carrier conducts, the coefficient depends on how the relaxation time changes with energy, and not on its length. The second set of values has scattering in proportion to the density of states, which in doped crystals missed measurements by more, nearly always falling short, and sometimes had the wrong sign.", "Doping only moves the Fermi level in the static crystal's bands, which is crude at 10²¹ per cm³. Phonon drag and polarons are left out, and whether the crystal can be so doped or so heated isn't calculated.", "The remaining notes are on the crystal's structure and ground state.", "r²SCAN puts Cu's and Ag's filled d levels too high, so such a compound's gap is typically 0.8 to 1.5 eV too narrow, and can close."], "caution": "Some of these results are doubtful; see the notes after them.", "structure": {"cell": {"a": 5.444, "c": 16.259}, "sites": [["Ag", "3a", 0, 0, 0], ["Ag", "3a", 0, 0, 0.2729], ["Hf", "3a", 0, 0, 0.4749], ["Te", "3a", 0, 0, 0.7951], ["O", "9b", 0.0625, 0.6991, 0.5335], ["O", "9b", 0.0658, 0.344, 0.398]], "relaxed_in": "r²SCAN", "starting_structure": "a calculated one, made by putting other elements into a structure from the Materials Project or the Crystallography Open Database and relaxing it with the learned potential PET-OMat"}, "values": {"net_doping_per_cm3": [1e+18, 1e+19, 1e+20, 1e+21], "seebeck_coefficient_microvolt_per_K": {"300 K": [779, 580, 382, 188], "600 K": [830, 632, 434, 235], "900 K": [857, 658, 460, 261]}, "seebeck_coefficient_with_scattering_by_density_of_states_microvolt_per_K": {"300 K": [725, 527, 331, 153], "600 K": [818, 619, 422, 228], "900 K": [856, 658, 460, 262]}, "seebeck_coefficient_by_axis_microvolt_per_K": {"a": {"300 K": [774, 576, 378, 183], "600 K": [823, 624, 426, 226], "900 K": [850, 651, 453, 254]}, "c": {"300 K": [782, 584, 386, 192], "600 K": [835, 637, 438, 240], "900 K": [861, 662, 464, 265]}}, "conductivity_over_relaxation_time_1e18_per_ohm_m_s": {"300 K": [0.0078, 0.078, 0.77, 7.2], "600 K": [0.0055, 0.055, 0.55, 5.2], "900 K": [0.0043, 0.043, 0.43, 4.1]}, "conductivity_over_relaxation_time_by_axis_1e18_per_ohm_m_s": {"a": {"300 K": [0.0046, 0.046, 0.46, 4.2], "600 K": [0.0031, 0.031, 0.31, 2.9], "900 K": [0.0024, 0.024, 0.23, 2.2]}, "c": {"300 K": [0.014, 0.14, 1.4, 13], "600 K": [0.01, 0.1, 1.0, 9.8], "900 K": [0.0082, 0.082, 0.82, 7.9]}}, "fermi_level_below_the_valence_band_top_eV": {"300 K": [-0.17, -0.11, -0.05, 0.01], "600 K": [-0.4, -0.28, -0.16, -0.04], "900 K": [-0.65, -0.47, -0.29, -0.1]}, "conductivity_mass_in_electron_masses": {"300 K": [3.6, 3.6, 3.7, 3.9], "600 K": [5.1, 5.1, 5.1, 5.4], "900 K": [6.5, 6.5, 6.6, 6.8]}, "seebeck_mass_in_electron_masses": {"300 K": [9.1, 9.1, 9.1, 8.7], "600 K": [6.8, 6.8, 6.8, 6.4], "900 K": [5.6, 5.6, 5.5, 5.3]}, "highest_power_factor_over_relaxation_time_1e10_W_per_m_K2_s": {"300 K": 25, "600 K": 29, "900 K": 28}, "doping_at_that_power_factor_per_cm3": {"300 K": 1e+21, "600 K": 1e+21, "900 K": 1e+21}, "seebeck_coefficient_at_that_power_factor_microvolt_per_K": {"300 K": 188, "600 K": 235, "900 K": 261}, "gap_of_these_bands_eV": 2.31}, "ground_state": {"method": "r²SCAN", "program": "dft", "energy_above_hull_meV_per_atom": 42, "magnetic_order": "none"}, "notes_on_the_results": {"notes": ["The bands are r²SCAN's, corrected by a fit to HSE06's own levels at 37 k-points. Near the edges the fit misses a point that is left out of it by about 2 meV, on average.", "The bands have a gap of 2.31 eV, against a gap of 1.14 eV in r²SCAN with spin–orbit coupling.", "Within 0.3 eV of their top, the valence bands have maxima at a point near k = (0.3, −0.04, 0.66) (6 valleys, in one spin–orbit branch) and at a point near k = (0.31, −0.05, 0.64) (6 valleys, in one spin–orbit branch, 0.02 eV lower). Here k is in the reciprocal axes of the conventional cell. Valleys with a barrier of under 15 meV between them count as one. Where the coupling parts the spins, a valley that is named for a point may lie beside it.", "The highest power factor is sought among the dopings of 10¹⁷ to 10²¹ per cm³ that give the coefficient the carriers' own sign, and leave the Fermi level within 0.5 eV of the gap. At 300, 600 and 900 K it is still rising at one of those limits."]}, "run_times": {"this_property": ["r²SCAN+SOC single point with band energies, 6 runs (10 atoms, 81 k-points): from 7 s (bands at 5 k-points) to 25 s (bands at 69 k-points) on 16 vCPUs, summing to 82 s.", "Gaussian-process model of a hybrid's correction to the bands, 3 runs: 1 to 2 s each on 4 vCPUs (Intel Xeon), summing to 4 s.", "HSE06+SOC single point with band energies, 2 runs (10 atoms, 25 k-points, light settings): 84 s (bands at 14 k-points) and 2.5 min (bands at 18 k-points) on 16 vCPUs.", "BoltzTraP2, band interpolation and Boltzmann transport (10 atoms, 14 bands, 220 irreducible k-points): 11 s on 4 vCPUs (Intel Xeon).", "BoltzTraP2, band interpolation and search for valleys (10 atoms, 14 bands, 220 irreducible k-points): 4 s on 4 vCPUs (Intel Xeon).", "Together these used 85 vCPU-minutes."]}}